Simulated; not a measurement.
{"formula": "Cs2Hg3Se4", "space_group": "Ibam", "property": "electric field gradients and quadrupole couplings", "method": {"name": "r²SCAN+rVV10", "program": "dft", "known_error": "These runs use's own PAW data, which differ from the ground state's."}, "notes": ["The gradients are for atoms at rest. Vzz is the tensor's principal value of largest size. A coupling is the size of eQVzz/h, for the isotope's tabulated quadrupole moment Q (Stone, IAEA, INDC(NDS)-0833, 2021). A site's number counts its element's sites in the structure's order.", "Spin–orbit coupling is left out, which can move the gradients at and beside Hg. In our tests it moved some heavy elements' by next to nothing, and Bi's in Bi₂Se₃ by over half.", "The remaining notes are on the crystal's structure and ground state.", "The gap in r²SCAN+rVV10 is typically 20 to 30% too narrow, by our tests."], "caution": "Some of these results are doubtful; see the notes after them.", "structure": {"cell": {"a": 6.456, "b": 12.11, "c": 14.77}, "sites": [["Cs", "8j", 0.2326, 0.3811, 0], ["Hg", "4a", 0, 0, 0.25], ["Hg", "8g", 0, 0.3366, 0.25], ["Se", "16k", 0.2184, 0.133, 0.1385]], "relaxed_in": "r²SCAN+rVV10", "starting_structure": "a calculated one from the Materials Project"}, "values": {"sites": {"Cs": {"Vzz_1e21_V_per_m2": 5.31, "asymmetry": 0.34, "isotope": "133Cs", "quadrupole_coupling_size_MHz": 0.44, "highest_NQR_line_MHz": 0.093}, "Hg1": {"Vzz_1e21_V_per_m2": 7.05, "asymmetry": 0.07, "Vzz_axis": "along a", "isotope": "201Hg", "quadrupole_coupling_size_MHz": 65.9, "highest_NQR_line_MHz": 33.0}, "Hg2": {"Vzz_1e21_V_per_m2": -59.4, "asymmetry": 0.16, "Vzz_axis": "towards a neighbouring Se", "isotope": "201Hg", "quadrupole_coupling_size_MHz": 556, "highest_NQR_line_MHz": 279}, "Se": {"Vzz_1e21_V_per_m2": -25.1, "asymmetry": 0.85}}}, "ground_state": {"method": "r²SCAN+rVV10", "program": "dft", "energy_above_hull_meV_per_atom": 0, "magnetic_order": "none"}, "notes_on_the_results": {"notes": ["We haven't compared a gradient at Hg1 and Hg2 with measurement, so the known error doesn't cover it.", "Where the asymmetry is near 1, Vzz's sign and axis say little."]}, "run_times": {"this_property": ["r²SCAN+rVV10 single point with electric field gradients (18 atoms, 81 k-points): 60 s on 4 vCPUs (Intel Xeon)."]}}